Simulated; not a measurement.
{"formula": "Rb3Na2GaF9", "space_group": "P-3m1", "property": "band gap", "method": {"name": "HSE06, without phonons or spin–orbit coupling", "program": "The DFT code, with its own PAW data", "known_error": "We have no test on such magnets, and in our tests on 44 magnetic insulators of 3d metals HSE06 missed the measured gap by 0.7 eV on average."}, "notes": ["The remaining notes are on the crystal's structure and ground state.", "r²SCAN can give a metal moments that are too large, or that the real one lacks, and can choose the wrong order."], "caution": "The crystal's structure or ground state is in some doubt; see the notes after the results.", "structure": {"cell": {"a": 5.918, "c": 7.549}, "sites": [["Rb", "1a", 0, 0, 0], ["Rb", "2d", "1/3", "2/3", 0.3288], ["Na", "2d", "1/3", "2/3", 0.8057], ["Ga", "1b", 0, 0, 0.5], ["F", "3e", 0.5, 0, 0], ["F", "6i", 0.1512, 0.8488, 0.6452]], "relaxed_in": "r²SCAN", "starting_structure": "a calculated one from the Alexandria database"}, "values": {"band_gap_eV": 0.26, "gap_type": null, "least_direct_gap_eV": null, "sizes_of_the_largest_moments_within_atomic_spheres_μB": {"F": 0.34}}, "ground_state": {"method": "r²SCAN", "program": "dft", "energy_above_hull_meV_per_atom": 36, "band_gap_eV": 0.0, "magnetic_order": "ferromagnetic", "kind_of_order_is_decided_in_this_method": false}, "notes_on_the_results": {"notes": ["By itself the majority spin has a gap of 8.92 eV, and the minority spin one of 0.26.", "The band edges were sought over the whole zone, but the least direct gap wasn't.", "HSE06's state is the lowest that the DFT code found in a search among other orbitals, spin states and valences, in the ground state's cell and magnetic order.", "It lies 1.3 meV per atom below the state that HSE06 reaches without a search, which has no gap.", "So the result hangs on a very small difference in energy.", "Its orbitals appear to be complex ones, which carry currents even without spin–orbit coupling, since the DFT code gave up the symmetry between k and −k for them.", "Exact exchange can favour those in a structure that is held symmetric, whereas a distortion might favour real orbitals, with another gap.", "The search can miss a lower state, and doesn't try orders of the charges or orbitals that need a larger cell.", "The gap is from a k-mesh of 100 points, and changes by under 1% on one of 294.", "The remaining notes are on the crystal's structure and ground state.", "The magnetic order is undecided, since the lowest states are too close to rank with confidence.", "The ground state's Fermi level lies about 0.2 eV below a gap of about 7.2 eV, with 1 hole between them for every 15 atoms. The crystal's carriers and moments are those of holes in its anions' p bands. A functional without exact exchange spreads such holes too far, and so can a hybrid on the same symmetric structure. A real crystal would probably trap them, on single anions or in bonds between two, and not be a magnetic metal."]}, "run_times": {"this_property": ["HSE06 single point (15 atoms, 100 k-points, spin-polarised): 38 s on 16 vCPUs (Intel Xeon).", "HSE06 search for a lower state of the electrons (15 atoms, 100 k-points, spin-polarised): 12 min on 16 vCPUs (Intel Xeon).", "HSE06 single point with a search for the band edges (15 atoms, 100 k-points, spin-polarised): 2.8 min on 16 vCPUs (Intel Xeon).", "HSE06 single point with a search for the band edges, on a denser k-mesh (15 atoms, 294 k-points, spin-polarised): 4.3 min on 16 vCPUs (Intel Xeon).", "Together these used 5.2 vCPU-hours."]}}